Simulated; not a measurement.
{"formula": "NbCuGa2", "space_group": "P4/mmm", "property": "phonon spectrum", "method": {"name": "harmonic phonons by finite displacements in r²SCAN", "program": "The DFT code for the forces and phonopy 4.13 for the interpolation, with our own scripts for the force constants and sums", "known_error": "In our tests on crystals that r²SCAN makes metals without moments, the entropy at 298 K was typically 2% from the measured one and at worst 13% too low (13 crystals), the highest optical frequency at Γ, without any longitudinal shift, typically 4% and at worst 14% (14), and the zone's boundary wasn't tested."}, "notes": ["The force constants are from frozen waves at 10 distinct wavevectors, on a superlattice that is at least 13 Å across.", "The electrons are smeared by 0.15 eV, which weakens any anomaly that comes from the Fermi surface.", "The sums over the modes are given whether or not the crystal survives to each temperature, and leave out anharmonicity, thermal expansion and the electrons' part.", "The k-points can move a metal's low modes far: in our tests a denser mesh raised one by half in one metal, and made a large imaginary one real in another.", "An instability that the Fermi surface causes between the calculated wavevectors could be missed, as could a weak one to a uniform strain.", "The Debye temperature is that of a Debye spectrum with the same mean frequency, and can lie far from the usual one, which rests on the sound waves.", "The dispersion's lines are in the reciprocal axes of the conventional cell, and run from Γ up to the wave that doubles the primitive cell. A point with * is interpolated, which is least sure for the lowest branches, and can make a real mode imaginary."], "structure": {"cell": {"a": 3.943, "c": 3.772}, "sites": [["Nb", "1a", 0, 0, 0], ["Cu", "1c", 0.5, 0.5, 0], ["Ga", "2e", 0, 0.5, 0.5]], "relaxed_in": "r²SCAN", "starting_structure": "a calculated one from the Alexandria database"}, "values": {"has_imaginary_modes": false, "highest_frequency_cm-1": 298, "optical_frequencies_at_gamma_cm-1": [117, 146, 146, 151, 151, 168, 259, 259, 261], "frequencies_at_zone_boundary_cm-1": {"A": [63, 101, 107, 107, 140, 140, 149, 170, 188, 258, 258, 298], "M": [78, 114, 114, 115, 167, 167, 172, 180, 196, 218, 218, 247], "X": [106, 114, 120, 125, 142, 152, 165, 176, 189, 218, 241, 256], "Z": [107, 107, 112, 112, 115, 188, 208, 208, 208, 208, 212, 212], "R": [109, 120, 127, 138, 146, 156, 156, 187, 194, 205, 244, 263]}, "dispersion_cm-1": {"(ζ, 0, 0)": {"ζ = 0": [0, 0, 0, 117, 146, 146, 151, 151, 168, 259, 259, 261], "ζ = 1/8*": [34, 35, 58, 119, 146, 147, 152, 154, 168, 255, 259, 259], "ζ = 1/4*": [65, 69, 107, 123, 145, 148, 156, 162, 170, 245, 252, 257], "ζ = 3/8*": [90, 100, 121, 136, 138, 150, 162, 174, 176, 230, 245, 257], "ζ = 1/2": [106, 114, 120, 125, 142, 152, 165, 176, 189, 218, 241, 256]}, "(ζ, ζ, 0)": {"ζ = 0": [0, 0, 0, 117, 146, 146, 151, 151, 168, 259, 259, 261], "ζ = 1/8*": [42, 48, 84, 121, 140, 149, 156, 158, 168, 253, 256, 257], "ζ = 1/4": [75, 87, 124, 131, 137, 156, 165, 168, 177, 239, 241, 252], "ζ = 3/8*": [86, 110, 112, 125, 148, 167, 171, 177, 204, 217, 224, 249], "ζ = 1/2": [78, 114, 114, 115, 167, 167, 172, 180, 196, 218, 218, 247]}, "(0, 0, ζ)": {"ζ = 0": [0, 0, 0, 117, 146, 146, 151, 151, 168, 259, 259, 261], "ζ = 1/8*": [35, 35, 62, 119, 145, 145, 155, 155, 171, 256, 256, 261], "ζ = 1/4*": [66, 66, 108, 132, 138, 138, 168, 168, 178, 246, 246, 257], "ζ = 3/8*": [90, 90, 115, 126, 126, 173, 185, 187, 187, 229, 229, 241], "ζ = 1/2": [107, 107, 112, 112, 115, 188, 208, 208, 208, 208, 212, 212]}}, "density_of_states": {"bin_width_cm-1": 20, "percent_of_modes": [0, 0, 1, 2, 6, 13, 15, 14, 15, 6, 6, 9, 9, 4, 1]}, "mean_frequency_cm-1": 166, "mean_frequency_by_element_cm-1": {"Nb": 192, "Cu": 134, "Ga": 169}, "debye_temperature_of_the_mean_frequency_K": 318, "widest_gap_cm-1": 0, "zero_point_energy_meV_per_atom": 30.8, "vibrational_free_energy_meV_per_atom": {"50 K": 31, "100 K": 27, "200 K": 9, "298 K": -19, "600 K": -151, "1000 K": -385}, "vibrational_entropy_J_per_K_mol_atoms": {"50 K": 2.4, "100 K": 10.1, "200 K": 23.6, "298 K": 32.7, "600 K": 49.6, "1000 K": 62.2}, "isochoric_heat_capacity_J_per_K_mol_atoms": {"50 K": 6.4, "100 K": 15.9, "200 K": 22.0, "298 K": 23.5, "600 K": 24.6, "1000 K": 24.8}, "isochoric_specific_heat_at_298_K_J_per_g_K": 0.318, "mean_on_site_force_constant_N_per_m": {"Nb": 221, "Cu": 72, "Ga": 128}, "rms_displacement_along_one_axis_at_298_K_Å": {"Nb": 0.06, "Cu": 0.09, "Ga": 0.075}, "rms_displacement_along_one_axis_at_0_K_Å": {"Nb": 0.033, "Cu": 0.046, "Ga": 0.04}, "rms_displacement_by_axis_at_298_K_Å": {"Nb": {"c": 0.056, "perpendicular to c": 0.061}, "Cu": {"c": 0.1, "perpendicular to c": 0.084}, "Ga": {"c": 0.069, "perpendicular to c": 0.078}}}, "ground_state": {"method": "r²SCAN", "program": "dft", "energy_above_hull_meV_per_atom": 14, "magnetic_order": "none"}, "notes_on_the_results": {"notes": ["The zone's boundary is listed only where a wave doubles the cell. The softest mode there has 100% of its kinetic energy on Ga, and moves the atoms mostly perpendicular to c. Ga moves furthest.", "The spectrum has no gap wider than 6 cm⁻¹."]}, "run_times": {"this_property": ["r²SCAN single point (4 atoms, 2,304 k-points): 22 s on 4 vCPUs (Intel Xeon).", "r²SCAN single point, 26 runs: from 20 s (4 atoms, 2,304 k-points) to 2.7 min (16 atoms, 576 k-points) on 16 vCPUs (Intel Xeon), summing to 29 min.", "phonopy, phonon spectrum and thermal properties from given force constants (4 atoms): 2 s on 4 vCPUs (AMD EPYC).", "phonopy, phonon density of states from given force constants (4 atoms): 2 s on 4 vCPUs (AMD EPYC).", "phonopy, phonon dispersion from given force constants (4 atoms): 2 s on 4 vCPUs (AMD EPYC).", "Together these used 7.7 vCPU-hours."]}}